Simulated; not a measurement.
{"formula": "LiY(CN2)2", "space_group": "Pbcn", "property": "refractive index and optical absorption", "method": {"name": "r²SCAN by independent particles, moved to HSE06's gap, without excitons, local fields, phonons or spin–orbit coupling", "program": "dft", "known_error": "In our tests on 54 crystals with direct gaps over 1.2 eV, it missed the refractive index measured below the gap by 3% on average, while Abbe numbers were about a quarter too high, and absorption near the edge was often only half the measured."}, "notes": ["Local fields, which are strong in a molecule or a molecular ion, would lower the index most along its bonds, and can halve the birefringence.", "The remaining notes are on the crystal's structure and ground state.", "The gap in r²SCAN is typically 20 to 30% too narrow, by our tests."], "structure": {"cell": {"a": 9.826, "b": 7.037, "c": 6.069}, "sites": [["Li", "4c", 0, 0.0999, 0.25], ["Y", "4c", 0, 0.6398, 0.25], ["C", "8d", 0.2465, 0.1105, 0.5788], ["N", "8d", 0.1281, 0.3967, 0.0726], ["N", "8d", 0.1229, 0.1169, 0.5846]], "relaxed_in": "r²SCAN", "starting_structure": "a calculated one from the Materials Project"}, "values": {"refractive_index_at_long_wavelengths": 1.93, "electronic_permittivity": 3.71, "refractive_index_at_589_nm": 1.97, "refractive_index_at_589_nm_by_polarisation": {"along a": 2.42, "along b": 1.71, "along c": 1.71}, "birefringence_at_long_wavelengths": 0.655, "birefringence_at_589_nm": 0.715, "abbe_number": 27, "onset_of_direct_absorption_at_1_per_μm_eV": 5.05, "onset_above_band_gap_eV": 0.19, "onset_of_direct_absorption_at_10_per_μm_eV": 5.28, "direct_absorption_at_589_nm_per_μm": 0, "efficiency_of_an_ideal_solar_cell_0.5_μm_thick_by_direct_absorption_percent": 0.0}, "ground_state": {"method": "r²SCAN", "program": "dft", "energy_above_hull_meV_per_atom": 15, "magnetic_order": "none"}, "notes_on_the_results": {"notes": ["Every transition is moved up by 0.82 eV, which makes the least direct gap 4.90 eV, as in HSE06. The band gap in HSE06 is 4.85 eV, and without phonons nothing is absorbed between the two.", "The transition across r²SCAN's least direct gap, at Γ, is forbidden or nearly so: its Kane energy 2|p|²/m is under 0.01 eV. The first transition at that point whose mean Kane energy is 1 eV or more lies 0.95 eV higher.", "Some polarisation reaches 1 per μm at 5.02 eV, and at 5.11 eV all of them do, a spread of 0.09 eV. By axis, it is first reached at 5.04 eV along a, 5.11 eV along b and 5.02 eV along c.", "Up to 12 eV, the mean ε₂, smoothed, has peaks of 5.7 at 6.2 eV and 5.0 at 7.4 eV.", "The onsets share the error of HSE06's gap. In our tests on crystals other than halides to which it gave 4 to 6 eV, HSE06 missed 14 measured band gaps by 0.4 eV on average, nearly always too narrow, and 28 edges of absorption by as much, either way.", "The remaining notes are on the crystal's structure and ground state.", "An estimate puts this formula's other structure higher. It rests on a stored DFT result in the DFT code's r²SCAN+rVV10, shifted by a fit to the scale of the DFT code's r²SCAN. Only the shift depends on a structure that a learned potential relaxed."]}, "run_times": {"this_property": ["HSE06 single point with band energies (32 atoms, 18 k-points, bands at 8 k-points): 27 s on 16 vCPUs (AMD EPYC).", "r²SCAN single point with independent-particle optics, 2 runs (32 atoms, 54 k-points): 35 s (1 k-point for the optics, 74 empty bands) and 16 min (112 empty bands) on 4 vCPUs (AMD EPYC).", "Together these used 73 vCPU-minutes."]}}